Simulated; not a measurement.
{"formula": "Ca2CoCuN", "space_group": "P4/mmm", "property": "magnetic moments under pressure", "method": {"name": "r²SCAN, from cells of slightly less and more volume with the shape and atoms relaxed, at 0 K", "program": "dft", "known_error": "In our tests of r²SCAN on three strongly magnetic metals, the net moment's fall with pressure was within 12% of the measured one in two of them, but three times too small in YFe₂, and in 29 crystals whose d ln m/d ln V was 1 or more, another meta-GGA found no magnetic order in half, and typically differed by a factor of two in the rest."}, "notes": ["The remaining notes are on the crystal's structure and ground state.", "r²SCAN can give a metal moments that are too large, or that the real one lacks, and can choose the wrong order.", "r²SCAN puts the magnetic metals Cr, Fe and Co too low in energy beside many of their compounds, so this crystal's energy above the hull may be too high."], "structure": {"cell": {"a": 4.977, "c": 3.526}, "sites": [["Ca", "2e", 0, 0.5, 0.5], ["Co", "1a", 0, 0, 0], ["Cu", "1c", 0.5, 0.5, 0], ["N", "1b", 0, 0, 0.5]], "relaxed_in": "r²SCAN", "starting_structure": "a calculated one from the Alexandria database"}, "values": {"log_moment_slope_with_log_volume": 1.46, "hydrostatic_bulk_modulus_GPa": 72.2}, "ground_state": {"method": "r²SCAN", "program": "dft", "energy_above_hull_meV_per_atom": 138, "magnetic_order": "antiferromagnetic"}, "notes_on_the_results": {"notes": ["With 2% less and more volume (steps of 0.02 in ln V), and the shape and atoms relaxed, in the same magnetic order, the pressure changes by +1.50 and −1.39 GPa, which is a bulk modulus of 72.2 GPa. Each 1% of volume changes a by 0.41% and c by 0.18%.", "The integral of the spin density's size, which is 0.31 μB per atom, changes by −3.08% when squeezed and by +2.78% when stretched, so d ln m/d ln V is 1.46."]}, "run_times": {"this_property": ["r²SCAN relaxation in a fixed cell, 5 runs (10 atoms, 490 k-points, spin-polarised): from 13 s to 37 s (both of those: 2 steps) on 16 vCPUs, summing to 95 s."]}}